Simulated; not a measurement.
{"formula": "Eu2SiO4", "space_group": "P2_1/c", "property": "refractive index and optical absorption", "method": {"name": "r²SCAN by independent particles, moved to HSE06's gap, without excitons, local fields, phonons or spin–orbit coupling", "program": "dft", "known_error": "We have no test on magnets, and in our tests on 54 other crystals with direct gaps over 1.2 eV, it missed the refractive index measured below the gap by 3% on average."}, "notes": ["The onsets share the error of HSE06's gap. In our tests on three rock-salt chalcogenides of divalent europium, HSE06's gap was 1 to 1.5 eV narrower than the measured one, and we have no test on its other compounds.", "The remaining notes are on the crystal's structure and ground state.", "r²SCAN can make the volume of a compound of divalent Eu 5% too small.", "r²SCAN puts europium's filled 4f states too high, so the real gap may be much wider than r²SCAN's.", "r²SCAN can choose the wrong magnetic order, or give one to a crystal that really has none."], "caution": "Some of these results are doubtful; see the notes after them.", "structure": {"cell": {"a": 5.655, "b": 7.073, "c": 10.918, "beta": 117.53}, "sites": [["Eu", "4e", 0.0248, -0.0001, 0.3023], ["Eu", "4e", 0.3104, 0.6575, 0.5761], ["Si", "4e", 0.3401, 0.2205, 0.5816], ["O", "4e", 0.1498, 0.176, 0.1385], ["O", "4e", 0.2516, 0.1832, 0.9289], ["O", "4e", 0.2872, 0.5051, 0.0689], ["O", "4e", 0.3453, 0.7351, 0.3187]], "relaxed_in": "r²SCAN", "starting_structure": "a calculated one from the Materials Project"}, "values": {"refractive_index_at_long_wavelengths": 1.95, "electronic_permittivity": 3.79, "refractive_index_at_589_nm": 2.03, "refractive_index_at_589_nm_by_polarisation": {"along c": 2.0, "along b": 2.04, "perpendicular to the bc plane": 2.05}, "birefringence_at_long_wavelengths": 0.03, "birefringence_at_589_nm": 0.043, "abbe_number": null, "onset_of_direct_absorption_at_1_per_μm_eV": 2.96, "onset_above_band_gap_eV": 0.49, "onset_of_direct_absorption_at_10_per_μm_eV": 3.33, "direct_absorption_at_589_nm_per_μm": 0, "efficiency_of_an_ideal_solar_cell_0.5_μm_thick_by_direct_absorption_percent": 6.3}, "measured": ["Measured: refractive index 1.886 (at 589 nm, least principal value, 295 K, interference microscopy on immersed wedges).", "Measured: refractive index 1.915 (at 589 nm, greatest principal value, 295 K, interference microscopy on immersed wedges).", "Measured: refractive index 1.893 (at 589 nm, middle principal value, 295 K, interference microscopy on immersed wedges)."], "ground_state": {"method": "r²SCAN", "program": "dft", "energy_above_hull_meV_per_atom": 0, "magnetic_order": "ferromagnetic"}, "notes_on_the_results": {"notes": ["Every transition is moved up by 1.91 eV, which makes the least direct gap 2.47 eV, as in HSE06. That is also its band gap.", "The transition across r²SCAN's least direct gap, at Γ, is weak: its Kane energy 2|p|²/m is 0.01 eV, as a mean over polarisations. That is summed over the 4 transitions within about 0.03 eV of the lowest. No transition at that point up to 3.0 eV higher has a mean Kane energy of 1 eV.", "Direct absorption that is under 1 per μm, but can still matter in a thick piece, begins at the least direct gap of 2.47 eV.", "Some polarisation reaches 1 per μm at 2.87 eV, and at 3.07 eV all of them do, a spread of 0.20 eV. The first polarisation lies along b and the last at 6° from c, 90° apart.", "Up to 9 eV, the mean ε₂, smoothed, has peaks of 2.8 at 3.7 eV and 0.65 at 7.5 eV.", "The mean index rises by 0.0954 from 656 to 486 nm, for an Abbe number of 10.8, which doesn't count, since the crystal absorbs at or near those wavelengths.", "Sunlight (AM1.5G) offers 6.6 mA/cm² above the band gap of 2.47 eV, of which a film 500 nm thick on a mirror, with no reflection at its front, absorbs 3.2. With only the radiative loss of a perfect absorber with that gap, a film's efficiency would be 6.3%. That is as uncertain as the absorption near the edge.", "The shift exceeds the gap that it corrects, so the strength of the absorption near the edge is uncertain. Where that absorption is strong, the index is uncertain too, even at long wavelengths. In a magnet one shift for all transitions is crude, and those within an ion's own shell, which colour many such crystals, are missing. r²SCAN misplaces the f levels of Eu, so the transitions from or to them are unreliable."]}, "run_times": {"this_property": ["HSE06 single point with band energies (28 atoms, 24 k-points, bands at 5 k-points, spin-polarised): 1.8 min on 16 vCPUs (AMD EPYC).", "r²SCAN single point with independent-particle optics, 2 runs (28 atoms, 108 k-points, spin-polarised): 2.0 min (1 k-point for the optics, 132 empty bands) and 63 min (180 empty bands) on 16 vCPUs (AMD EPYC).", "Together these used 18 vCPU-hours."]}}